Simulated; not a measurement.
{"step": "cyclo[CH2CH2CH2CH2CH]* → cyclo[CH2CH2CH2CHCH]* + H*", "face": "W(110)", "about": "Part of a network of reactions for the thermal atomic layer deposition of W on itself. The slab was cut from the crystal at rev-vdW-DF2's lattice (a = 3.172 Å), and is 6.7 Å thick, with its lowest 50% of atoms held. In rev-vdW-DF2's tests of this slab with Cl, CO and an adatom, a finer k-mesh than the energies' moved an energy of adsorption by up to 0.04 eV (2.1%), a wider cell (where the site was the same) by 0.010 eV (0.5%), and more held layers by 0.02 eV (0.8%), where the percentages are of those energies' mean size.", "method": "Plane-wave PAW DFT in our DFT code. rev-vdW-DF2 made the structures and vibrations, from starts that learned potentials proposed, and r²SCAN+rVV10, optB88-vdW and RPBE are single points on those structures. optB88-vdW is close kin to rev-vdW-DF2, so their agreement shows little, and RPBE has no dispersion, so it binds large fragments too weakly. A star marks what is adsorbed. Each fragment is alone in its cell on a clean face, where a film that grows is crowded and rough. Energies are electronic, with no zero-point energy unless they say so. The slab is W64, with its lowest 32 atoms held, in a cell of 1.14 nm² by 25 Å, with a dipole correction. Its k-mesh is 3×3 for structures and 3×3 for energies, which are extrapolated from a Gaussian smearing of 0.2 eV. Each energy had a search for lower electronic states. rev-vdW-DF2's also tested for a magnet, and the other methods have spin only where it found one. Wavenumbers are with the slab held still, so by the reduced mass the stretch of a bond to one of its atoms is too low, by up to about half where that atom is much the lighter. Reactants and products are each at their lowest found, and apart, from runs that aren't among those timed here. Atoms count as bonded within 1.22 times the sum of their covalent radii plus 0.1 Å, and hollows of different stacking aren't told apart.", "search": "The learned potential PET-MAD began 18 scans and 40 guesses with the bonds half made, and refined the lowest, which it also tried at 24 other places. Another learned potential climbed from 32 copies of the lowest tops. DFT tried 4 of the lowest paths, and a lower one may exist. Moves between sites and conformers are taken to be faster than the step. One calculator jumped between all these structures, which is the likely cause of any warning on its trajectory's energy.", "known_errors": ["Against 15 barriers of small molecules on Ru, Rh, Ir and NiAl, derived from measurements (three are those of functionals that match molecular beams, one of them RPBE), the mean absolute error was 0.41 eV (46% of the mean size) in rev-vdW-DF2, 0.50 (55%) in r²SCAN+rVV10, 0.35 (39%) in optB88-vdW and 0.16 (18%) in RPBE. On average rev-vdW-DF2 put the 7 from the gas 0.56 eV (77%) too low, the 5 splittings on the surface 0.29 eV (31%) too low and the 3 recombinations 0.28 eV (22%) too high. In rev-vdW-DF2, 29 differences between them of over 0.2 eV (0.87 on average) were 58% off, and 86% had the right sign. So rev-vdW-DF2 missed our pass mark (0.2 eV and 25%, with differences under 50% off and 85% right in sign). RPBE met it. Trends between faces are barely tested. No measured case had a halogen, a precursor or a large ligand, or was on Mo or a silicide.", "A random 162 steps were searched again on PET-MAD alone, about three times as hard and from another seed. In rev-vdW-DF2 its top was over 0.1 eV lower (about 14% of a typical barrier) in 24, and that much higher in 11. Only 10 of the lower ones were converged saddles that lead to the products, and those were at most 0.5 eV lower.", "As a test of the program alone, VASP made r²SCAN+rVV10 single points on the same structures for 1099 steps of smaller fragments without spin. Its barriers differed from our DFT code's by a mean 0.004 eV (0.6% of their mean size), and by at most 0.03."], "outcome": "The top is a saddle that was converged on DFT's forces, with a negative curvature along its mode. DFT relaxations from its two sides gave the structures before and after it. Those could stop at 0.05 eV/Å, so either may be a shelf and no true minimum.", "top_above_the_reactants_eV": {"rev-vdW-DF2": 0.19, "r²SCAN+rVV10": 0.22, "optB88-vdW": 0.22, "RPBE": 0.26, "range": "0.07 eV, 31% of their mean size (0.03 eV without RPBE)"}, "reaction_energy_eV": {"rev-vdW-DF2": -0.72, "r²SCAN+rVV10": -0.84, "optB88-vdW": -0.68, "RPBE": -0.68, "range": "0.16 eV, 22% of their mean size (0.16 eV without RPBE)", "signs": "agree"}, "rates": {"about": "By transition-state theory, at kT/h over the highest in free energy of the top and the two sides, with no tunnelling, diffusion or count of equivalent paths. Where two fragments meet, a constant is per site, and is to be multiplied by both coverages. The adsorbate's atoms vibrate harmonically on a rigid slab, with imaginary modes and those under 50 cm⁻¹ raised to that, which understates the entropy of what is loosely bound.", "°C": [200, 300, 400], "forward": {"rev-vdW-DF2_zero_point_change_to_the_top_eV": -0.13, "rev-vdW-DF2_prefactor_over_the_top_at_300_°C_per_s": "6.9e+12", "log10_rate_constant_per_s": {"rev-vdW-DF2": [12.1, 12.3, 12.4], "r²SCAN+rVV10": [11.9, 12.1, 12.3], "optB88-vdW": [11.8, 12.0, 12.2], "RPBE": [11.4, 11.7, 12.0], "range": [0.7, 0.6, 0.4], "range_without_RPBE": [0.3, 0.3, 0.2]}}, "backward": {"rev-vdW-DF2_zero_point_change_to_the_top_eV": 0.01, "rev-vdW-DF2_prefactor_over_the_top_at_300_°C_per_s": "1.2e+13", "log10_rate_constant_per_s": {"rev-vdW-DF2": [3.2, 5.0, 6.2], "r²SCAN+rVV10": [1.7, 3.7, 5.2], "optB88-vdW": [3.3, 5.1, 6.3], "RPBE": [3.0, 4.8, 6.1], "range": [1.6, 1.4, 1.1], "range_without_RPBE": [1.6, 1.4, 1.1]}}}, "in_rev-vdW-DF2": {"apart": {"cyclo[CH2CH2CH2CH2CH]*": "C to 3 W; H to 1 W (×3); C to 1 W (×2)", "cyclo[CH2CH2CH2CHCH]*": "C to 3 W; H to 1 W (×2); C to 2 W", "H*": "H to 3 W"}, "along_the_path": {"before": {"eV_against_the_top_on_the_structures_mesh": -0.2, "parting_C12–H14_Å": 1.17, "bonded": "C to 3 W; H to 1 W (×3); C to 1 W (×2)"}, "top": {"eV_against_the_top_on_the_structures_mesh": 0.0, "parting_C12–H14_Å": 1.52, "bonded": "C to 2 W; H to 1 W (×3); C to 1 W"}, "after": {"eV_against_the_top_on_the_structures_mesh": -0.6, "parting_C12–H14_Å": 2.5, "bonded": "C to 3 W; H to 1 W (×2); C to 1 W (×2); H to 3 W"}}, "at_the_top": {"bonds_to_the_slab_Å": {"C1–W(s)": [2.37, 2.37], "H2–W(s)": [2.1], "H4–W(s)": [2.06], "C12–W(s)": [2.33], "H14–W(s)": [1.81]}, "own_bonds_Å": {"C1–H2": 1.15, "C1–C3": 1.54, "C3–H4": 1.14, "C3–C6": 1.53, "C6–C9": 1.53, "C1–C12": 1.5, "C9–C12": 1.53}, "bader_charge_e": -0.63, "bader_charges_e": {"C1": -0.39, "C3": -0.02, "C6": 0.04, "C9": 0.05, "C12": -0.15}, "work_function_eV": {"clean": 5.02, "with_it": 4.08}, "d_band_centre_of_the_bonded_atoms_when_clean_eV": 0.0, "largest_move_of_a_slab_atom_Å": 0.12, "wavenumbers_cm-1": "957i 74 90 139 190 250 287 344 426 539 576 704 788 827 860 887 907 965 978 1019 1044 1083 1103 1146 1176 1197 1217 1253 1276 1293 1414 1431 1496 1767 2445 2481 2797 2932 2940 2977 2994 3007", "structure_Å": "C1 0.00 0.00 1.88; H2 -0.91 0.67 2.08; C3 1.26 0.52 2.61; H4 2.06 1.10 2.04; H5 0.94 1.27 3.36; C6 1.91 -0.71 3.25; H7 2.52 -0.46 4.13; H8 2.60 -1.18 2.52; C9 0.74 -1.64 3.55; H10 0.26 -1.37 4.51; H11 1.05 -2.70 3.62; C12 -0.27 -1.37 2.43; H13 -1.31 -1.58 2.68; H14 0.08 -2.59 1.61; W(s) -0.10 -1.58 0.12; W(s) -1.07 1.02 0.03; W(s) 1.74 1.02 0.01"}}, "run_times": ["a search for a fragment's poses with the learned potential PET-MAD (78 atoms): 675 s on 16 vCPUs (Intel Xeon).", "a search for a step's saddles with the learned potential PET-MAD (78 atoms): 550 s on 16 vCPUs (Intel Xeon).", "rev-vdW-DF2 search for a saddle and its ends in our DFT code, with the learned potential PET-MAD choosing the steps, 2 runs (78 atoms): 1,362 to 1,582 s each on 16 vCPUs (AMD EPYC, Intel Xeon).", "rev-vdW-DF2 relaxation of a slab in our DFT code (64 atoms): 78 s on 16 vCPUs (Intel Xeon).", "rev-vdW-DF2 single point on a slab in our DFT code, with a search for lower electronic states, 3 runs (64 to 78 atoms): 122 to 333 s each on 16 vCPUs (AMD EPYC, Intel Xeon).", "r²SCAN+rVV10 single point on a slab in our DFT code, with a search for lower electronic states, 2 runs (64 to 78 atoms): 151 to 185 s each on 16 vCPUs (AMD EPYC).", "optB88-vdW single point on a slab in our DFT code, with a search for lower electronic states, 2 runs (64 to 78 atoms): 45 to 73 s each on 16 vCPUs (AMD EPYC).", "RPBE single point on a slab in our DFT code, with a search for lower electronic states, 2 runs (64 to 78 atoms): 29 to 73 s each on 16 vCPUs (AMD EPYC, Intel Xeon).", "searches for saddles and their ends with a learned potential, and not DFT (78 atoms): 14 s on one shared H100.", "rev-vdW-DF2 force constants of an adsorbate by finite differences in our DFT code, 3 runs (78 atoms): 811 to 3,417 s each on 16 vCPUs (AMD EPYC, Intel Xeon)."]}